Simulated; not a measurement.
{"formula": "Ru2MnSi", "space_group": "Fm-3m", "property": "relaxed structure and ground state", "method": {"name": "optB88-vdW", "program": "VASP 6.6.1", "in_general": "The crystal is relaxed with density functional theory in VASP, a plane-wave PAW code, using optB88-vdW, a nonlocal van der Waals functional, with spin. DFT starts from a learned potential's guess (PET-MAD or PET-OMat) where that lies near the starting structure, and from the starting structure too where the guess goes far. A few collinear magnetic orders are tried wherever a moment survives, and the relaxation keeps the starting symmetry unless such an order lowers it. All this is at 0 K, for perfectly ordered crystals, without zero-point energy, spin–orbit coupling or a Hubbard U. VASP gives the energies, forces and stresses, and our own optimiser moves the atoms and the cell, with the stress corrected for the finite cutoff.", "caveats": ["This functional's exchange is a GGA's, which makes a magnetic insulator's gap far too narrow, or closes it. In our test rev-vdW-DF2 gave NiCl₂ 1.0 eV, where HSE06 gave 4.2."]}, "notes": ["This functional's exchange is a GGA's, which makes a magnetic insulator's gap far too narrow, or closes it. In our test rev-vdW-DF2 gave NiCl₂ 1.0 eV, where HSE06 gave 4.2."], "structure": {"cell": {"a": 5.915}, "sites": [["Ru", "8c", 0.25, 0.25, 0.25], ["Mn", "4a", 0, 0, 0], ["Si", "4b", 0.5, 0.5, 0.5]], "relaxed_in": "optB88-vdW", "starting_structure": "a calculated one from the Materials Cloud three-dimensional crystals database, as copied in the data set Massive Atomic Diversity", "before_relaxation": {"space_group": "Fm-3m", "cell": {"a": 5.844}, "sites": [["Ru", "8c", 0.25, 0.25, 0.25], ["Mn", "4a", 0, 0, 0], ["Si", "4b", 0.5, 0.5, 0.5]]}}, "values": {"volume_Å3_per_atom": 12.94, "density_g_per_cm3": 9.15, "formation_energy_eV_per_atom": -0.39, "band_gap_eV": 0.0, "magnetic_order": "antiferromagnetic", "net_spin_moment_μB_per_formula_unit": 0.0, "largest_atomic_spin_moment_μB": 2.94}, "notes_on_the_results": {"notes": ["Relaxed Ru₂MnSi: space group Fm-3m, 4 atoms in the primitive cell, 12.94 Å³ per atom, 9.15 g/cm³", "Neighbours: Ru has 4 Mn at 2.56 Å, 4 Si at 2.56 Å and 6 Ru at 2.96 Å. Mn has 8 Ru at 2.56 Å and 6 Si at 2.96 Å. Si has 8 Ru at 2.56 Å and 6 Mn at 2.96 Å.", "Formation energy: −0.390 eV per atom, from hcp Ru (space group P6_3/mmc), antiferromagnetic γ-Mn (space group I4/mmm, not its usual form) and Si (space group Fd-3m).", "Magnetism: antiferromagnetic, with no net moment. Spins are opposed in half of the Mn–Mn pairs at 4.18 Å and in all at 5.92 Å. The spins form alternating (111) layers, 3.4 Å apart. The moments within atomic spheres, whose radii are about 0.4 of each atom's shortest bond and so grow with it, are Ru ±0.08, Mn ±2.94 μB.", "This is the lowest state found from five collinear starts. On the structure relaxed from parallel spins, rougher runs with fewer k-points give the states these energies in meV per Mn, by the share of Mn–Mn pairs that are opposed: this order (half at 4.18 Å and all at 5.92 Å), −41; parallel, 0; 2/3 at 4.18 Å and none at 5.92 Å, +50; 2/3 at 4.18 Å and 1/3 at 5.92 Å, +66. With each relaxed and with the full k-points, this state lies 40 meV per Mn below parallel spins. The list leaves out the state without moments, which lies at +1040.", "Band gap (optB88-vdW): none, so it is a metal. The density of states at the Fermi level, averaged over about 0.1 eV, is 0.61 per eV per atom."]}, "run_times": {"this_calculation": ["VASP, optB88-vdW single point, 8 runs: from 20 s (4 atoms, 432 k-points, light settings) to 2.9 min (8 atoms, 500 k-points, spin-polarised) on 16 vCPUs, summing to 9.4 min.", "VASP, optB88-vdW single point (16 atoms, 128 k-points, spin-polarised, light settings): 2.9 min on 32 vCPUs (Intel Xeon).", "The learned potential PET-OMat, finite-difference Hessian to precondition DFT's relaxation, 4 runs: from 7 s to 8 s (both of those: 8 atoms) on 4 vCPUs (Intel Xeon), summing to 31 s.", "VASP, optB88-vdW relaxation, 4 runs (spin-polarised): from 2.9 min (4 atoms, 7×7×7 k-mesh, 3 steps) to 9.0 min (8 atoms, 500 k-points, 3 steps) on 16 vCPUs (AMD EPYC), summing to 19 min.", "VASP, optB88-vdW single point with band energies (8 atoms, 500 k-points, bands at 150 k-points, spin-polarised): 3.5 min on 16 vCPUs (AMD EPYC).", "Together these used 10 vCPU-hours."]}}